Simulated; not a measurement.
{"series": "BH2N(C(CH3)(NCH(CH3)2))(CH(CH3)2)* → BHN(C(CH3)(NCH(CH3)2))(CH(CH3)2)* + H*, on the clean faces of conductors", "what_changes": "the face", "about": "These values are gathered from the members' own records, and the series may have further members that aren't given here. A pair of members is compared in the methods that have both. The methods disagree on it if two put it in opposite orders, each by more than any stated margin, and it's otherwise too close to tell if one is within that margin. Signs are counted likewise. A percentage is null where the mean size is within the margin. Agreement between methods doesn't show that they're right.", "quantities": [{"quantity": "the reaction's energy, in eV", "methods_and_checks": ["Plane-wave PAW DFT. rev-vdW-DF2 made the structures and vibrations, from starts that learned potentials proposed, and r²SCAN+rVV10, optB88-vdW and RPBE are single points on those structures. optB88-vdW is close kin to rev-vdW-DF2, so their agreement shows little, and RPBE has no dispersion, so it binds large fragments too weakly. A star marks what is adsorbed. Each fragment is alone in its cell on a clean face, where a film that grows is crowded and rough. Energies are electronic, with no zero-point energy unless they say so. Against 9 binding energies of H, O and small molecules on Ru, Rh and Ir, derived from measurements, the mean absolute error was 0.33 eV (29% of the mean size) in rev-vdW-DF2, 0.49 (43%) in r²SCAN+rVV10, 0.33 (29%) in optB88-vdW and 0.29 (25%) in RPBE. In rev-vdW-DF2, all of them were too strong. RPBE's error is mostly that of NH₃ and two alkanes, which it binds too weakly or not at all. In rev-vdW-DF2, 7 differences between them of over 0.2 eV (0.61 on average) were 25% off, and 100% had the right sign. So rev-vdW-DF2 missed our pass mark (0.2 eV and 25%, with differences under 50% off and 85% right in sign). Trends between faces are barely tested. No measured case had a halogen, a precursor or a large ligand, or was on Mo or a compound."], "members": [{"member": "Co(0001)", "note": "BHN(C(CH3)(NCH(CH3)2))(CH(CH3)2)* changes the cell's moment by -2.0 μB in rev-vdW-DF2, but by +0.4 in r²SCAN+rVV10, so their magnetic states may differ.", "rev-vdW-DF2": -0.04, "r²SCAN+rVV10": 0.02, "optB88-vdW": -0.03, "RPBE": -0.28}, {"member": "Cu(111)", "rev-vdW-DF2": 0.33, "r²SCAN+rVV10": 0.27, "optB88-vdW": 0.37, "RPBE": 0.17}], "agreement": {"margin": 0.05, "all methods but RPBE": {"on_each_member's_sign": {"agree": 1, "disagree": 0, "too_close_to_tell": 1}, "on_each_pair's_order": {"agree": 1, "disagree": 0}}, "all methods": {"on_each_member's_sign": {"agree": 1, "disagree": 0, "too_close_to_tell": 1}, "on_each_pair's_order": {"agree": 1, "disagree": 0}}, "r²SCAN+rVV10 against rev-vdW-DF2": {"on_each_member's_sign": {"agree": 1, "disagree": 0, "too_close_to_tell": 1}, "on_each_pair's_order": {"agree": 1, "disagree": 0}, "mean_difference": 0.0, "mean_absolute_difference_as_percent_of_the_mean_size": 32.4, "mean_absolute_difference_in_changes_between_members_as_percent_of_their_mean_size": 32.4}, "optB88-vdW against rev-vdW-DF2": {"on_each_member's_sign": {"agree": 1, "disagree": 0, "too_close_to_tell": 1}, "on_each_pair's_order": {"agree": 1, "disagree": 0}, "mean_difference": 0.025, "mean_absolute_difference_as_percent_of_the_mean_size": 13.5, "mean_absolute_difference_in_changes_between_members_as_percent_of_their_mean_size": 8.1}, "RPBE against rev-vdW-DF2": {"on_each_member's_sign": {"agree": 1, "disagree": 0, "too_close_to_tell": 1}, "on_each_pair's_order": {"agree": 1, "disagree": 0}, "mean_difference": -0.2, "mean_absolute_difference_as_percent_of_the_mean_size": 108.1, "mean_absolute_difference_in_changes_between_members_as_percent_of_their_mean_size": 21.6}}}, {"quantity": "the barrier, as the rise from the reactants to the highest of them, the top and the products, in eV", "methods_and_checks": ["Plane-wave PAW DFT. rev-vdW-DF2 made the structures and vibrations, from starts that learned potentials proposed, and r²SCAN+rVV10, optB88-vdW and RPBE are single points on those structures. optB88-vdW is close kin to rev-vdW-DF2, so their agreement shows little, and RPBE has no dispersion, so it binds large fragments too weakly. A star marks what is adsorbed. Each fragment is alone in its cell on a clean face, where a film that grows is crowded and rough. Energies are electronic, with no zero-point energy unless they say so. Against 15 barriers of small molecules on Ru, Rh, Ir and NiAl, derived from measurements (three are those of functionals that match molecular beams, one of them RPBE), the mean absolute error was 0.41 eV (46% of the mean size) in rev-vdW-DF2, 0.50 (55%) in r²SCAN+rVV10, 0.35 (39%) in optB88-vdW and 0.16 (18%) in RPBE. On average rev-vdW-DF2 put the 7 from the gas 0.56 eV (77%) too low, the 5 splittings on the surface 0.29 eV (31%) too low and the 3 recombinations 0.28 eV (22%) too high. In rev-vdW-DF2, 29 differences between them of over 0.2 eV (0.87 on average) were 58% off, and 86% had the right sign. So rev-vdW-DF2 missed our pass mark (0.2 eV and 25%, with differences under 50% off and 85% right in sign). RPBE met it. Trends between faces are barely tested. No measured case had a halogen, a precursor or a large ligand, or was on Mo or a silicide."], "members": [{"member": "Co(0001)", "note": "BHN(C(CH3)(NCH(CH3)2))(CH(CH3)2)* changes the cell's moment by -2.0 μB in rev-vdW-DF2, but by +0.4 in r²SCAN+rVV10, so their magnetic states may differ. The top changes the cell's moment by -2.5 μB in rev-vdW-DF2, but by -0.2 in r²SCAN+rVV10, so their magnetic states may differ.", "rev-vdW-DF2": 0.4, "r²SCAN+rVV10": 0.53, "optB88-vdW": 0.5, "RPBE": 0.87}, {"member": "Cu(111)", "rev-vdW-DF2": 0.64, "r²SCAN+rVV10": 0.6, "optB88-vdW": 0.69, "RPBE": 0.54}], "agreement": {"margin": 0.05, "all methods but RPBE": {"on_each_member's_sign": {"agree": 2, "disagree": 0}, "on_each_pair's_order": {"agree": 1, "disagree": 0}}, "all methods": {"on_each_member's_sign": {"agree": 2, "disagree": 0}, "on_each_pair's_order": {"agree": 0, "disagree": 1}}, "r²SCAN+rVV10 against rev-vdW-DF2": {"on_each_member's_sign": {"agree": 2, "disagree": 0}, "on_each_pair's_order": {"agree": 1, "disagree": 0}, "mean_difference": 0.045, "mean_absolute_difference_as_percent_of_the_mean_size": 16.3, "mean_absolute_difference_in_changes_between_members_as_percent_of_their_mean_size": 70.8}, "optB88-vdW against rev-vdW-DF2": {"on_each_member's_sign": {"agree": 2, "disagree": 0}, "on_each_pair's_order": {"agree": 1, "disagree": 0}, "mean_difference": 0.075, "mean_absolute_difference_as_percent_of_the_mean_size": 14.4, "mean_absolute_difference_in_changes_between_members_as_percent_of_their_mean_size": 20.8}, "RPBE against rev-vdW-DF2": {"on_each_member's_sign": {"agree": 2, "disagree": 0}, "on_each_pair's_order": {"agree": 0, "disagree": 1}, "mean_difference": 0.185, "mean_absolute_difference_as_percent_of_the_mean_size": 54.8, "mean_absolute_difference_in_changes_between_members_as_percent_of_their_mean_size": 237.5}}}]}